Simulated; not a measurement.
{"material": "amorphous Si₇₉B₂₁ oxynitride with 18% N", "nominal_atomic_percent": {"B": 7.67, "N": 11.43, "O": 52.06, "Si": 28.85}, "how_its_cells_were_made": "The learned potential PET-MAD-S 1.6 cooled 6 melts of about 103 atoms (starting temperature 4200 to 4500 K) at 110 to 120 K/ps, with its pressure corrected to DFT's, to 45% of their starting temperature, and then to 300 K in a few ps. VASP, in r²SCAN+rVV10 without spin, then relaxed each glass's atoms and volume at 0 K. Springs kept the hot anions from pairing. So fast a quench leaves more disorder than a real glass has, and the composition may really crystallise or unmix.", "caution": "Some of these results are doubtful; see the notes after them.", "cells": 6, "density": {"method": "The volume that VASP's r²SCAN+rVV10 gave after the learned potential's quench.", "known_error": "It was 4% from the measured density (root mean square) in 45 oxide glasses and dense films.", "g_per_cm3": 2.27}, "thermal_conductivity": {"method": "Calculated by the harmonic theory of Allen and Feldman, in r²SCAN+rVV10 without spin, by our plane-wave PAW DFT code. That relaxed each cell's atoms again at its volume, to 0.003 eV/Å, and found its force constants by perturbation theory, at 500 eV and Γ. They were interpolated to 4×4×4 wavevectors, with the long-ranged forces of the Born charges. A mode's diffusivity sums its couplings to the others by the heat flux, and we gave that sum's delta function a Gaussian's standard deviation of 1.6 to 1.7 meV, which is four spacings of the lower half of the modes. The modes have Bose–Einstein statistics, and the structure is frozen at every temperature. Anharmonicity, the long free paths of sound waves, any electrons' heat and a film's interfaces are left out.", "known_error": "It usually reads low, and it failed its check on films. For about 55 bulk oxide glasses at room temperature, it gave a median 0.8 of the measured value, and 0.65 to 1.1 for eight in ten. About a quarter of those were measured as diffusivities, which we multiplied by our own heat capacities. For 19 oxide and nitride films the median was 0.8 too, but that range was 0.5 to 1.6, and it predicted the changes between one laboratory's films no better than assuming none. In–Zn and In–Ga–Zn oxides read 0.45 to 0.75, and no oxide of Hf or Zr could be checked. Other temperatures are nearly unchecked, and the cold values can be much lower still, as Si₃N₄'s was at 100 K.", "numerical_tests": "In tests on three to fourteen oxide cells each, other k-points, a higher cutoff or HSE06 moved the value at 300 K by under 2%. Twice the atoms moved Al₂O₃'s by 2%, and SiO₂'s by −1 ± 8%. VASP's force constants, with our own sum, agreed within 3% in two cells.", "at_300_k_w_per_m_k": 0.868, "its_standard_error_over_the_cells": 0.01, "by_cell_at_300_k_w_per_m_k": {"1": 0.821, "2": 0.85, "3": 0.909, "4": 0.865, "5": 0.855, "6": 0.907}, "thermal_diffusivity_at_300_k_mm2_per_s": 0.514, "by_temperature_w_per_m_k": {"100 K": 0.397, "150 K": 0.572, "200 K": 0.699, "250 K": 0.795, "300 K": 0.868, "400 K": 0.971, "500 K": 1.04, "600 K": 1.08}}, "minimum_thermal_conductivity": {"method": "Cahill and Pohl's formula, for comparison, with the speeds of sound from Voigt's averages of VASP's r²SCAN+rVV10 elastic constants. For those a learned potential proposed how the ions follow a strain.", "known_error": "For about 75 oxides and nitrides, the value at 300 K was a median 1.0 times the measured one, and 0.7 to 1.6 for eight in ten. Such cells' Young's moduli average about a fifth under the measured ones, so the speeds are probably a tenth low.", "longitudinal_and_transverse_speeds_km_per_s": [6.39, 3.74], "at_300_k_w_per_m_k": 1.1, "at_high_temperature_w_per_m_k": 1.3}, "thermodynamics": {"method": "Our harmonic sums over the same r²SCAN+rVV10 modes of our DFT code, at constant volume.", "known_error": "They weren't checked against measurements. They leave out anharmonicity, expansion, the glass transition and the configurational entropy.", "heat_capacity_j_per_g_k": {"100 K": 0.248, "150 K": 0.4, "200 K": 0.532, "250 K": 0.647, "300 K": 0.745, "400 K": 0.899, "500 K": 1.01, "600 K": 1.08}, "vibrational_entropy_at_300_k_j_per_k_and_mole_of_atoms": 12.8, "zero_point_energy_mev_per_atom": 111.0}, "vibrations": {"method": "Our sums over the same harmonic r²SCAN+rVV10 modes and Allen–Feldman diffusivities of our DFT code, with the cells pooled. A participation ratio is 1 where all atoms share a mode's energy equally.", "known_error": "They weren't checked against measurements. In four cells of various glasses, VASP's wavenumbers agreed within about 5 cm⁻¹ (root mean square). So small a cell describes the lowest band poorly, and overstates a localised mode's participation ratio.", "columns": ["per cent of the modes", "their mean diffusivity in mm²/s", "per cent of the conductivity at 300 K", "their mean participation ratio at Γ", "per cent of the infrared intensity at Γ, by the Born charges of every cell"], "by_wavenumber_per_cm": {"0 to 100": [4.8, 0.918, 14.9, 0.41, 0.0], "100 to 200": [10.4, 0.737, 25.3, 0.46, 0.2], "200 to 300": [11.1, 0.611, 20.8, 0.46, 0.6], "300 to 400": [12.3, 0.482, 16.3, 0.47, 2.8], "400 to 500": [10.8, 0.362, 9.4, 0.44, 7.4], "500 to 600": [5.9, 0.308, 3.7, 0.39, 2.9], "600 to 700": [6.6, 0.329, 3.5, 0.31, 3.1], "700 to 800": [6.9, 0.312, 2.8, 0.31, 5.2], "800 to 900": [6.7, 0.175, 1.2, 0.25, 8.6], "900 to 1000": [5.5, 0.117, 0.5, 0.14, 14.8], "1000 to 1100": [6.7, 0.197, 0.8, 0.17, 23.2], "1100 to 1200": [5.7, 0.252, 0.6, 0.18, 12.0], "1200 to 1300": [2.8, 0.163, 0.1, 0.1, 5.0], "1300 to 1400": [2.0, 0.188, 0.1, 0.06, 7.7], "1400 to 1500": [1.4, 0.145, 0.0, 0.05, 4.9], "1500 to 1600": [0.1, 0.107, 0.0, 0.02, 0.1], "1600 to 1700": [0.1, 0.006, 0.0, 0.03, 0.1], "1900 to 2000": [0.2, 0.028, 0.0, 0.02, 1.4]}}, "dielectric_response": {"method": "Perturbation theory in r²SCAN+rVV10 by our DFT code, on a shifted 2×2×2 mesh, with the ions' part from the harmonic modes at Γ. One soft mode can dominate that part in a cell, so these are medians over every cell.", "known_error": "These weren't themselves checked against measurements. In 356 oxide cells both constants were a median 2% above those of a method in VASP, whose static constant erred by about 25% against measured oxides. That one was 1.6 to 1.8 times too high for five of nine films with much La or Zr, and only 0.4 to 0.6 of the four highest measured constants, those of Nb₂O₅, SrTa₂O₆, LaLuO₃ and a bismuth borate.", "electronic_dielectric_constant": 2.4, "static_dielectric_constant": 4.3, "mean_born_charges_e": {"B": 2.14, "N": -1.94, "O": -1.66, "Si": 3.2}}, "notes_on_the_results": {"caution": ["In these cells, as last relaxed in r²SCAN+rVV10 by our DFT code, boron has only two neighbours within 2 Å at 4 of 47 sites. The learned potential's fast quench often leaves such atoms, which a real glass needn't have. In r²SCAN+rVV10, cells with them typically have a harmonic mode at 1,800 to 2,100 cm⁻¹, which cells without them lack."]}, "run_times": ["r²SCAN+rVV10 relaxation, perturbation theory with a field and Allen–Feldman sums in our DFT code, 6 runs (99 to 104 atoms): 371 to 611 s each on 16 vCPUs (AMD EPYC)."]}